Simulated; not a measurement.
{"formula": "Ba3InO", "space_group": "Pm-3m", "property": "surface energy and work function", "of": {"face": "(1 0 0)", "termination": "half a plane of Ba2O, with BaIn at 2.74 Å beneath it as cut"}, "method": {"name": "r²SCAN+rVV10 on a slab", "program": "dft", "known_error": "In our r²SCAN tests on four faces of Fe and Ni, work functions were 0.25 to 1.0 eV too low, and Fe's mean surface energy matched measurement; other magnets' are untested."}, "notes": ["The slab was started in the crystal's magnetic order, and no other was tried at the face.", "The surface stress is rough: in our test on one face of a metal, it went from 0.8 to 1.9 N/m with the mesh and the thickness.", "The cut leaves half of one plane on each side, and a face that ends in a whole plane can have very different values.", "The cut breaks 13.3 Ba–In (3.87 Å) and 6.7 Ba–O (2.74 Å) bonds per nm², for the two new faces together.", "The slab is bare and stoichiometric. A learned potential (PET-OMat) chose its cut and starting positions, from which r²SCAN+rVV10 relaxed it, with its middle held. A reconstruction may have been missed, and no other thickness was tried."], "caution": "The crystal's structure or ground state is in some doubt; see the notes after the results.", "structure": {"cell": {"a": 5.475}, "sites": [["Ba", "3c", 0, 0.5, 0.5], ["In", "1a", 0, 0, 0], ["O", "1b", 0.5, 0.5, 0.5]], "relaxed_in": "r²SCAN+rVV10", "starting_structure": "a calculated one, made by putting other elements into a structure from the Materials Project or the Crystallography Open Database and relaxing it with the learned potential PET-OMat", "slab": {"atoms": 20, "thickness_A": 10.9, "surface_cell": {"a": 5.47, "b": 10.95, "gamma": 90.0}}}, "values": {"surface_energy_J_per_m2": 0.67, "work_function_eV": 2.08, "tensile_surface_stress_averaged_over_directions_N_per_m": 0.8, "outer_atoms_move_out_from_slab_middle_A": {"Ba": {"least": -0.1, "greatest": 0.04}, "O": -0.2}}, "ground_state": {"method": "r²SCAN+rVV10", "program": "dft", "energy_above_hull_meV_per_atom": 0, "magnetic_order": "ferromagnetic"}, "notes_on_the_results": {"notes": ["Another cut of this face gives 0.57 J/m², as the mean of its two sides.", "The remaining notes are on the crystal's structure and ground state.", "DFT often gives a metal weak moments that the real one lacks, so this one's may not be real."]}, "run_times": {"this_property": ["The learned potential PET-OMat, first guess at the structure, which DFT may not use (5 atoms): 8 s on 4 vCPUs (Intel Xeon).", "The learned potential PET-OMat, screening and relaxations of candidate slabs, 4 runs (at most 96 atoms): from 47 s (1 face) to 2.1 min (7 faces) on 16 vCPUs (AMD EPYC), summing to 4.7 min.", "r²SCAN+rVV10 relaxation in a fixed cell, 5 runs (spin-polarised, cell with vacuum): from 46 s (15 atoms, 35 k-points, 5 steps) to 9.9 min (40 atoms, 15 k-points, 9 steps) on 16 vCPUs, summing to 14 min.", "r²SCAN+rVV10 single point, 7 runs (spin-polarised): from 44 s (10 atoms, 100 k-points, cell with vacuum) to 3.3 min (40 atoms, 35 k-points, cell with vacuum) on 16 vCPUs, summing to 12 min.", "r²SCAN+rVV10 single point, 3 runs (5 atoms, spin-polarised): from 57 s (1,029 k-points) to 2.2 min (1,190 k-points) on 4 vCPUs (Intel Xeon), summing to 4.2 min.", "Together these used 8.5 vCPU-hours.", "These runs were for 5 cuts of its faces together."]}}